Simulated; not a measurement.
{"formula": "CmPdCuSi2", "space_group": "I-4m2", "property": "relaxed structure and formation energy", "method": {"name": "r²SCAN", "program": "dft", "known_error": "On compounds of Pa to Cm in our tests, with or without rVV10, it missed over 50 measured formation enthalpies by 0.07 to 0.08 eV per atom and 147 volumes by 2.2% on average."}, "notes": ["DFT took every step of the relaxation. No distortion of lower symmetry was looked for, except any that an order of spins or orbitals brings, so the crystal may be unstable against one.", "The values with spin–orbit coupling rest on a further run, with no atom moved and the spins started along c. All the others leave it out. With Pa to Cm we haven't tested the coupling's effect on the formation energy against measurement, and it can differ much between functionals and between programs.", "The hull is built from a list of measured and predicted phases of these elements, in the same method. Most of those were relaxed by a learned potential and then loosely by DFT, which in a few left the potential's cell as it was.", "In our tests the cohesive energies of 22 transition metals missed by 0.4 eV per atom on average, and a compound carries its elements' errors in proportion.", "In our tests the cohesive energies of Th to Cm missed by up to 1 eV per atom.", "The density takes Cm's mass number as 247.", "The states at the Fermi level are averaged over about 0.1 eV.", "Our list of phases has no other structure of this formula, so none was compared.", "Nearly all the compounds of Cm from which the hull is built are copies of like elements' compounds, so a missing competing phase is likelier than usual.", "Curium has no stable isotope, so this crystal is radioactive.", "r²SCAN can choose the wrong magnetic order in a metal."], "values": {"formation_energy_eV_per_atom": -0.734, "energy_above_hull_meV_per_atom": 0, "cohesive_energy_eV_per_atom": 4.96, "band_gap_eV": 0.0, "states_at_fermi_level_per_eV_per_atom": 0.33, "unenhanced_sommerfeld_coefficient_mJ_per_K2_per_mol_of_atoms": 0.77, "density_g_per_cm3": 9.42, "volume_Å3_per_atom": 16.68, "magnetic_order": "antiferromagnetic", "kind_of_order_is_decided_in_this_method": true, "net_moment_μB_per_formula_unit": 0.0, "formation_energy_with_spin_orbit_eV_per_atom": -0.73, "band_gap_with_spin_orbit_eV": 0.0, "states_at_fermi_level_with_spin_orbit_per_eV_per_atom": 0.33, "dimensions_of_bonding": 3, "is_polar": false, "nearest_neighbours_Å": {"Si–Si": 2.35, "Cu–Si": 2.44, "Pd–Si": 2.44, "Cm–Si": 3.11}, "neighbours": {"Cm": "8 Si at 3.11 Å, 4 Pd at 3.23 Å and 4 Cu at 3.23 Å", "Pd": "4 Si at 2.44 Å, 4 Cu at 2.88 Å and 4 Cm at 3.23 Å", "Cu": "4 Si at 2.44 Å, 4 Pd at 2.88 Å and 4 Cm at 3.23 Å", "Si": "1 Si at 2.35 Å, 2 Pd at 2.44 Å, 2 Cu at 2.44 Å and 4 Cm at 3.11 Å"}, "lowest_mixture_of_other_formulas": [{"formula": "CmCu2Si2", "space_group": "I4/mmm", "share_of_atoms": 0.5, "formation_energy_eV_per_atom": -0.564, "structure_is_by_analogy": true}, {"formula": "CmPd2Si2", "space_group": "I4/mmm", "share_of_atoms": 0.5, "formation_energy_eV_per_atom": -0.898, "structure_is_by_analogy": true}], "energy_above_that_mixture_meV_per_atom": -3}, "structure": {"cell": {"a": 4.076, "c": 10.038}, "sites": [["Cm", "2a", 0, 0, 0], ["Pd", "2c", 0, 0.5, 0.25], ["Cu", "2d", 0, 0.5, 0.75], ["Si", "4e", 0, 0, 0.3828]], "relaxed_in": "r²SCAN", "before_relaxation": {"source": "a calculated one, made by putting other elements into a structure from the Materials Project or the Crystallography Open Database, with its cell estimated from like compounds, by learned potentials and a fit to DFT's volumes", "space_group": "I-4m2", "cell": {"a": 4.077, "c": 10.043}, "sites": [["Cm", "2a", 0, 0, 0], ["Pd", "2c", 0, 0.5, 0.25], ["Cu", "2d", 0, 0.5, 0.75], ["Si", "4e", 0, 0, 0.3831]]}}, "notes_on_the_results": {"notes": ["The formation energy is relative to antiferromagnetic distorted double hcp Cm, fcc Pd (ferromagnetic in r²SCAN, unlike the real metal; the moments lower that metal by about 10 meV per Pd atom), fcc Cu and diamond Si.", "The relaxed crystal is itself among the listed phases, one built by analogy with a form of CePdCuSi₂."]}, "run_times": {"relaxation_and_ground_state": ["r²SCAN single point, 7 runs (spin-polarised): from 29 s (5 atoms, 128 k-points) to 1.7 min (5 atoms, 1,152 k-points) on 4 vCPUs (Intel Xeon), summing to 6.8 min.", "r²SCAN single point, 3 runs (10 atoms, spin-polarised): from 15 s to 98 s (both of those: 288 k-points, light settings) on 16 vCPUs, summing to 3.3 min.", "r²SCAN relaxation (5 atoms, 512 k-points, spin-polarised, 4 steps): 2.4 min on 4 vCPUs (Intel Xeon).", "r²SCAN relaxation (10 atoms, 576 k-points, spin-polarised, 4 steps): 2.2 min on 16 vCPUs (Intel Xeon).", "r²SCAN single point with band energies (10 atoms, 576 k-points, bands at 424 k-points, spin-polarised): 58 s on 16 vCPUs (AMD EPYC).", "r²SCAN single point with density of states (10 atoms, 135 k-points, 1,080-point k-mesh for the density of states, spin-polarised): 46 s on 16 vCPUs (Intel Xeon).", "r²SCAN+SOC single point with density of states (10 atoms, 135 k-points, 1,080-point k-mesh for the density of states): 2.0 min on 16 vCPUs (AMD EPYC).", "Together these used 3.1 vCPU-hours."]}}